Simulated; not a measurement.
{"formula": "K2Zn3F8", "space_group": "C2/m", "property": "spin–orbit splittings at the band edges", "method": {"name": "r²SCAN with spin–orbit coupling", "program": "dft", "known_error": "In our tests on 11 semiconductors with no atom heavier than tellurium, r²SCAN's split-off energies were typically 5% under the measured ones (in Carrier and Wei, arXiv:cond-mat/0403409), while its gaps are usually too narrow, and its spin splittings have had only one test against measurement (Sakano et al., arXiv:1205.3005)."}, "notes": ["The bands, and so the gap, were made self-consistent with spin–orbit coupling, with no atom moved.", "The crystal has an inversion, which with time reversal keeps every level twofold, so no band's spins are split.", "Coordinates of k are in the reciprocal axes of the conventional cell.", "The remaining notes are on the crystal's structure and ground state.", "The gap of a halide in r²SCAN is typically 25 to 35% too narrow, by our tests."], "values": {"r²SCAN_gap_without_the_coupling_eV": 4.96, "r²SCAN_gap_with_the_coupling_eV": 4.96, "valence_top_at": "zone-boundary point k = (0, 0, 0.5)", "conduction_bottom_at": "Γ", "valence_spin_splitting_meV": 0, "valence_spin_splitting_coefficient_α_eV_Å": 0, "conduction_spin_splitting_meV": 0, "conduction_spin_splitting_coefficient_α_eV_Å": 0}, "structure": {"cell": {"a": 12.369, "b": 6.318, "c": 5.343, "beta": 109.2}, "sites": [["K", "4i", 0.2749, 0, 0.8311], ["Zn", "2a", 0, 0, 0], ["Zn", "4h", 0, 0.2599, 0.5], ["F", "4i", 0.0911, 0, 0.403], ["F", "4i", 0.3981, 0, 0.5291], ["F", "8j", 0.0919, 0.218, 0.8822]], "relaxed_in": "r²SCAN", "starting_structure": "a calculated one from the Alexandria database"}, "ground_state": {"method": "r²SCAN", "program": "dft", "energy_above_hull_meV_per_atom": 47, "magnetic_order": "none"}, "notes_on_the_results": {"notes": ["Without the coupling, neither edge is a threefold level that lies clear of the other bands, so no split-off energy is given."]}, "run_times": {"this_property": ["r²SCAN+SOC single point with band energies (13 atoms, 48 k-points, with a search for the band edges over many further k-points): 8 s on 16 vCPUs (AMD EPYC)."]}}